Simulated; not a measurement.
{"formula": "C20H30F6FeP", "space_group": "C2/m", "property": "electric field gradients and quadrupole couplings", "method": {"name": "r²SCAN+rVV10", "program": "dft", "known_error": "In our tests on 74 crystals, none a known magnet or with a U, 83 quadrupole couplings lay typically 10% from the measured ones, but small ones can be far off, and in four salts with nearly degenerate d orbitals Fe's Mössbauer splittings were mostly 1.6 to 3 times too large."}, "notes": ["The gradients are for atoms at rest. Vzz is the tensor's principal value of largest size. A coupling is the size of eQVzz/h, for the isotope's tabulated quadrupole moment Q (Stone, IAEA, INDC(NDS)-0833, 2021). A site's number counts its element's sites in the structure's order.", "The gradients are those of the magnetic state, whose order, uneven filling of the orbitals or slight distortion can give a site a gradient or an asymmetry that the structure's symmetry forbids. Where it makes a site's atoms differ, the largest is given. An NQR line leaves out the hyperfine field of that order, which would split it.", "Our tests had no ²H. Where water or a CH₃, NH₃ or NH₄ group turns, a measured coupling is an average, and can be far smaller.", "The remaining notes are on the crystal's structure and ground state.", "Without a U, the gap in r²SCAN+rVV10 of a compound with moments on an open d shell can be several times too narrow.", "r²SCAN+rVV10 can choose the wrong magnetic order, or give one to a crystal that really has none."], "caution": "The crystal's structure or ground state is in some doubt; see the notes after the results.", "values": {"sites": {"Fe": {"Vzz_1e21_V_per_m2": -3.5, "asymmetry": 0.62}, "C1": {"Vzz_1e21_V_per_m2": 0.91, "asymmetry": 0.64}, "C2": {"Vzz_1e21_V_per_m2": 2.0, "asymmetry": 0.22}, "C3": {"Vzz_1e21_V_per_m2": 0.98, "asymmetry": 0.38}, "C4": {"Vzz_1e21_V_per_m2": 2.28, "asymmetry": 0.14}, "C5": {"Vzz_1e21_V_per_m2": 2.87, "asymmetry": 0.06}, "C6": {"Vzz_1e21_V_per_m2": 0.95, "asymmetry": 0.38}, "P": {"Vzz_1e21_V_per_m2": -0.46, "asymmetry": 0.32}, "H1": {"Vzz_1e21_V_per_m2": 2.74, "asymmetry": 0.03, "Vzz_axis": "towards a neighbouring C", "isotope": "2H", "quadrupole_coupling_size_MHz": 0.189, "highest_NQR_line_MHz": 0.144}, "H2": {"Vzz_1e21_V_per_m2": 2.75, "asymmetry": 0.04, "Vzz_axis": "towards a neighbouring C", "isotope": "2H", "quadrupole_coupling_size_MHz": 0.19, "highest_NQR_line_MHz": 0.144}, "H3": {"Vzz_1e21_V_per_m2": 2.79, "asymmetry": 0.03, "Vzz_axis": "towards a neighbouring C", "isotope": "2H", "quadrupole_coupling_size_MHz": 0.193, "highest_NQR_line_MHz": 0.146}, "H4": {"Vzz_1e21_V_per_m2": 2.82, "asymmetry": 0.04, "Vzz_axis": "towards a neighbouring C", "isotope": "2H", "quadrupole_coupling_size_MHz": 0.195, "highest_NQR_line_MHz": 0.148}, "H5": {"Vzz_1e21_V_per_m2": 2.82, "asymmetry": 0.04, "Vzz_axis": "towards a neighbouring C", "isotope": "2H", "quadrupole_coupling_size_MHz": 0.195, "highest_NQR_line_MHz": 0.148}, "H6": {"Vzz_1e21_V_per_m2": 2.8, "asymmetry": 0.03, "Vzz_axis": "towards a neighbouring C", "isotope": "2H", "quadrupole_coupling_size_MHz": 0.193, "highest_NQR_line_MHz": 0.147}, "H7": {"Vzz_1e21_V_per_m2": 2.78, "asymmetry": 0.03, "Vzz_axis": "towards a neighbouring C", "isotope": "2H", "quadrupole_coupling_size_MHz": 0.192, "highest_NQR_line_MHz": 0.146}, "H8": {"Vzz_1e21_V_per_m2": 2.72, "asymmetry": 0.03, "Vzz_axis": "towards a neighbouring C", "isotope": "2H", "quadrupole_coupling_size_MHz": 0.188, "highest_NQR_line_MHz": 0.142}, "F1": {"Vzz_1e21_V_per_m2": 19.0, "asymmetry": 0.02}, "F2": {"Vzz_1e21_V_per_m2": 19.3, "asymmetry": 0.01}, "F3": {"Vzz_1e21_V_per_m2": 19.2, "asymmetry": 0.02}}}, "structure": {"cell": {"a": 13.648, "b": 9, "c": 8.535, "beta": 107.64}, "sites": [["Fe", "2a", 0, 0, 0], ["C", "4i", 0.1003, 0, 0.7074], ["C", "4i", 0.1119, 0, 0.8866], ["C", "8j", 0.1137, 0.2864, 0.9324], ["C", "8j", 0.1227, 0.1293, 0.9898], ["C", "8j", 0.143, 0.0792, 0.1559], ["C", "8j", 0.1633, 0.1742, 0.3049], ["P", "2d", 0, 0.5, 0.5], ["H", "4i", 0.1765, 0, 0.6892], ["H", "8j", 0.06, 0.0988, 0.6467], ["H", "8j", 0.0542, 0.2996, 0.815], ["H", "8j", 0.0958, 0.3602, 0.0215], ["H", "8j", 0.1304, 0.1271, 0.3956], ["H", "8j", 0.1331, 0.2864, 0.277], ["H", "8j", 0.1853, 0.3258, 0.9142], ["H", "8j", 0.2466, 0.1816, 0.3633], ["F", "4h", 0, 0.3198, 0.5], ["F", "4i", 0.3864, 0, 0.3691], ["F", "4i", 0.4498, 0, 0.6495]], "relaxed_in": "r²SCAN+rVV10", "starting_structure": "a measured one from the Crystallography Open Database"}, "ground_state": {"method": "r²SCAN+rVV10", "program": "dft", "energy_above_hull_meV_per_atom": 55, "magnetic_order": "ferromagnetic", "kind_of_order_is_decided_in_this_method": false}, "notes_on_the_results": {"notes": ["The remaining notes are on the crystal's structure and ground state.", "Its volume ends 7% smaller than in the measured structure from which it began. The calculation leaves out thermal and zero-point expansion.", "The magnetic order is undecided, since the lowest states are too close to rank with confidence. The spins lie 8.2 Å or more apart and hardly couple, so they would be paramagnetic at all but the lowest temperatures."]}, "run_times": {"this_property": ["r²SCAN+rVV10 single point with electric field gradients (58 atoms, 98 k-points, spin-polarised): 73 s on 16 vCPUs (Intel Xeon)."]}}